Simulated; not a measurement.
{"formula": "GeAsSe", "space_group": "Pnna", "property": "a calculation that gave no result", "of": {"calculation": "a search for hops corrected by DFT", "settings": {"ion": "Se", "by": "interstitial", "charge": 0, "directions": 3}}, "method": {"name": "a search for hops corrected by DFT, for the crystal as relaxed in r²SCAN+rVV10", "program": "UPET 0.3.1, and the DFT code"}, "notes": ["The remaining notes are on the crystal's structure and ground state.", "The gap in r²SCAN+rVV10 is typically 20 to 30% too narrow, by our tests."], "structure": {"cell": {"a": 5.085, "b": 10.188, "c": 11.907}, "sites": [["Ge", "4c", 0.25, 0, 0.2343], ["Ge", "4d", 0.7052, 0.25, 0.25], ["As", "8e", 0.0785, 0.5855, 0.8688], ["Se", "8e", 0.0716, 0.6566, 0.39]], "relaxed_in": "r²SCAN+rVV10", "starting_structure": "a measured one from the Crystallography Open Database"}, "ground_state": {"method": "r²SCAN+rVV10", "program": "dft", "energy_above_hull_meV_per_atom": 0, "magnetic_order": "none"}, "notes_on_the_results": {"notes": ["No barrier is given for interstitial Se in a neutral cell in all three directions, since one candidate hop's saddle wasn't reached or wasn't sought, and the learned potential's rough energy halfway along it leaves open that this hop gives a lower path. The search ran in the learned potential PET-MAD, in a supercell of 96 atoms that repeats every 14.4 Å, with the crystal's lattice held. The supercell is neutral, but its interstitial may pass charge to the crystal's bands, and a real one may be charged. As the potential relaxes it in this supercell, without DFT, the interstitial can rest in several forms. Form A is at (0.44, 0.16, 0.51), with 1 As at 2.25 Å and 1 Se at 2.84 Å. Form B, which is 0.01 eV higher, is at (0.75, 0.00, 0.09), with 4 Ge at 3.21 to 3.34 Å, 3 As at 3.66 to 4.23 Å, 2 Se at 2.46 to 2.76 Å and 2 more Se at 3.09 to 3.13 Å. Form C, which is 0.04 eV higher, is at (0.00, 0.00, 0.00), with 2 Ge at 3.28 to 3.33 Å, 2 Se at 2.42 to 2.66 Å and 2 more Se at 3.09 to 3.12 Å. Form D, which is 0.05 eV higher, is at (0.14, 0.36, 0.05), with 1 As at 2.24 Å, 3 more As at 2.86 to 3.32 Å and 3 Ge at 3.32 to 3.84 Å. Form E, which is 0.08 eV higher, is a pair of Se atoms 2.39 Å apart that share one Se site. Form F, which is 0.09 eV higher, is at (0.48, 0.19, 0.60), with 1 As at 2.31 Å and 1 Ge at 2.35 Å (1 atom of As has moved 1.3 Å). Form G, which is 0.11 eV higher, is a pair of Se atoms 2.33 Å apart that share one Se site. Form H is 0.15 eV higher. In r²SCAN+rVV10, form A is the lowest, and form D is 0.06 eV higher, form B is 0.15 eV higher, form E is 0.20 eV higher, form C is 0.21 eV higher, form F is 0.25 eV higher, form H is 0.33 eV higher and form G is 0.33 eV higher. Energies are counted from the interstitial's lowest form, and the potential's values, in the same supercell, are in brackets. Those values, all of the potential's other figures below and the lengths of the hops come from structures that the potential relaxed and DFT didn't. The interstitial's hop calculated in r²SCAN+rVV10 is one from form G to form G, in which 3 atoms move together, by 3.09, 1.31 and 1.31 Å, with its saddle at 1.48 eV (1.33). The potential's own energies, on structures that it relaxed and DFT didn't, give 1.33 eV in this supercell. Taken as they stand, DFT's give a path in all three directions at 1.48 eV. That figure fails a check, so it may be far off, and doesn't count as a value. The path also needs 2 other kinds of hop, with lower saddles, which only the potential calculated. For such a defect a potential can be much farther from DFT than for a simple ion in a salt. In the supercell the potential has 0.16 eV for the saddle that limits its own easiest path, and on the same structures, with no atom moved, a second potential, PET-OMat, has 0.24 eV."]}, "run_times": {"this_calculation": ["The learned potential PET-MAD, relaxations and nudged elastic bands for an interstitial's hops, then single points of the smaller cell in PET-OMat (97 atoms, at least 31 paths, minima and saddles relaxed again with 193 atoms): 1.9 h on 16 vCPUs (AMD EPYC).", "The learned potential PET-MAD, finite-difference Hessian to precondition DFT's steps, 9 runs (97 atoms): 64 to 94 s each on 4 vCPUs, summing to 13 min.", "r²SCAN+rVV10 single point, 18 runs (97 atoms, 1 k-point, spin-polarised): 56 to 83 s each on 16 vCPUs (AMD EPYC), summing to 20 min.", "Together these used 37 vCPU-hours."]}}